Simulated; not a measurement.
{"formula": "TiCu2P", "space_group": "I4_1/amd", "property": "phonon-limited electrical resistivity", "method": {"name": "Harmonic phonons and their coupling to the electrons by linear response in r²SCAN, without spin–orbit coupling, and then the Boltzmann equation, whose result our own script scales to the converged plasma energy", "program": "dft", "known_error": "In our tests it gave 0.35 to 1.6 times the measured resistivities of 37 compounds, and typically 0.85 times."}, "notes": ["The mesh of phonons stands for a supercell 18 Å wide. The electrons' smearing of 0.4 eV, with which the phonons were calculated, can hide a weak charge-density wave. For the sums over the Fermi surface, the phonons and their coupling were interpolated onto a much denser mesh.", "The resistivity that is given without an axis is the inverse of the conductivity's mean over directions, the mean free path is a mean too, and the plasma energy a root mean square.", "In our tests on 20 superconductors, λ in r²SCAN was typically 1.5 times the value inferred from experiment."], "caution": "Some of these results are doubtful; see the notes after them.", "values": {"resistivity_300K_microohm_cm": 39, "resistivity_by_axis_300K_microohm_cm": {"a": 35, "c": 51}, "resistivity_rise_300K_percent_per_K": 0.39, "resistivity_77K_microohm_cm": 4.4, "resistivity_of_8nm_wire_along_best_of_three_axes_300K_microohm_cm": 51, "current_weighted_mean_free_path_300K_nm": 5.6, "drude_lifetime_300K_fs": 13, "electronic_thermal_conductivity_by_wiedemann_franz_300K_W_per_m_K": 19, "plasma_energy_eV": 3.1, "plasma_energy_by_axis_eV": {"a": 3.3, "c": 2.7}, "root_mean_square_fermi_speed_1e6_m_per_s": 0.3, "states_of_both_spins_at_fermi_level_per_eV_per_atom": 0.53, "electron_phonon_coupling_lambda": 0.46, "transport_electron_phonon_coupling": 0.39, "phonon_energy_below_which_half_of_the_transport_coupling_lies_meV": 24, "phonon_energy_below_which_half_of_the_resistivity_at_77K_lies_meV": 19}, "structure": {"origin_choice": 2, "cell": {"a": 3.499, "c": 33.213}, "sites": [["Ti", "8e", 0, 0.25, 0.097], ["Cu", "8e", 0, 0.25, 0.2797], ["Cu", "8e", 0, 0.25, 0.7773], ["P", "8e", 0, 0.25, 0.172]], "relaxed_in": "r²SCAN", "starting_structure": "a calculated one from the Materials Project"}, "ground_state": {"method": "r²SCAN", "program": "dft", "energy_above_hull_meV_per_atom": 27, "magnetic_order": "none"}, "notes_on_the_results": {"notes": ["The density of states is averaged over much less than 0.1 eV, and a mean over that range differs from it.", "In μΩ cm, the resistivity is 1207 times the transport coupling, λ_tr, over the square of the plasma energy in eV, times 0.92 for how fully 300 K excites the phonons, and times 0.90 for the rest: the current favours the states that scatter least, and the bands change within kT of the Fermi level. The rise with temperature and the value at 77 K are by Ziman's formula, which at 77 K lay 10 to 80% above the full Boltzmann equation in our tests.", "The wire is a square one along a, the best of three directions at right angles, whose walls scatter every electron diffusely. Wires in other directions may differ: in our two tests on cubic metals, they gave up to 7% more in NiAl, and about twice as much in ReO₃.", "The mean free path isn't scaled to the converged plasma energy, and its convergence with the mesh for the Fermi surface wasn't checked. With an eighth of the points on the mesh for the Fermi surface, the resistivity comes out within 1%, and the wire's differs by 1%. The full mesh's density of states is within 3% of the converged one. The phonons' own mesh wasn't refined. The phonons were calculated directly at none of the wavevectors that would double the primitive cell, so an instability there could be missed."]}, "run_times": {"this_property": ["r²SCAN single point, 2 runs (16 atoms): 13 s (49 k-points) and 34 s (400 k-points) on 4 vCPUs (Intel Xeon).", "r²SCAN relaxation (16 atoms, 256 k-points, 4 steps): 13 s on 16 vCPUs (Intel Xeon).", "r²SCAN DFPT electron–phonon coupling with its ground state, Boltzmann resistivity and Eliashberg equations (16 atoms, 200 k-points, 25-point q-mesh, 5,400-point fine k- and q-mesh): 65 min on 60 vCPUs (AMD EPYC).", "Together these used 65 vCPU-hours."]}}